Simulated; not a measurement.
{"formula": "In(NH3)(NH2)F2", "space_group": "P2_1/c", "property": "effective masses", "method": {"name": "r²SCAN+rVV10 without spin–orbit coupling or phonons, as the bare bands' conductivity masses, averaged over each edge's carriers at 300 K", "program": "The DFT code and BoltzTraP2 26.3.1", "known_error": "In our tests against HSE06 with spin–orbit coupling, r²SCAN's mean masses were 8% off for the electrons of 12 semiconductors and 13% off for the holes of nine, which were mostly too light."}, "notes": ["A carrier's mass is the harmonic mean over directions.", "The distance to the next band is the least at one k-point, among the states within 0.1 eV of the edge.", "The remaining notes are on the crystal's structure and ground state.", "The gap in r²SCAN+rVV10 is typically 20 to 30% too narrow, by our tests."], "structure": {"cell": {"a": 7.685, "b": 5.384, "c": 10.854, "beta": 128.69}, "sites": [["In", "4e", 0.2159, 0.0711, 0.3556], ["N", "4e", 0.0192, 0.1413, 0.858], ["N", "4e", 0.3587, 0.1737, 0.7765], ["H", "4e", 0.0604, 0.7175, 0.6029], ["H", "4e", 0.1219, 0.0071, 0.9385], ["H", "4e", 0.2662, 0.1343, 0.6594], ["H", "4e", 0.3954, 0.006, 0.8325], ["H", "4e", 0.4917, 0.754, 0.1843], ["F", "4e", 0.1848, 0.6546, 0.0005], ["F", "4e", 0.4753, 0.6916, 0.9145]], "relaxed_in": "r²SCAN+rVV10", "starting_structure": "a calculated one from the Materials Project"}, "values": {"electron_mass_mₑ": 0.45, "electron_masses_by_direction_mₑ": {"at 9° from c": 0.47, "across that direction": 0.44}, "electron_mass_within_layers_mₑ": 0.44, "electron_density_of_states_mass_mₑ": 0.44, "effective_density_of_conduction_states_at_300_K_per_cm3": 7.4e+18, "conduction_bottom_at": "Γ", "distance_to_the_next_conduction_band_eV": 2.21, "hole_mass_mₑ": 2.6, "hole_masses_by_direction_mₑ": {"at 7° from the normal to the bc plane": 1.1, "along b": 3.9, "at 7° from c": 23}, "hole_mass_within_layers_mₑ": 1.8, "hole_density_of_states_mass_mₑ": 4.1, "effective_density_of_valence_states_at_300_K_per_cm3": 2.1e+20, "valence_top_at": "Γ", "distance_to_the_next_valence_band_eV": 0.22}, "ground_state": {"method": "r²SCAN+rVV10", "program": "dft", "energy_above_hull_meV_per_atom": 0, "magnetic_order": "none"}, "run_times": {"this_property": ["r²SCAN+rVV10 single point with band energies, 6 runs (40 atoms, 32 k-points): from 10 s (bands at 53 k-points) to 24 s (bands at 320 k-points) on 16 vCPUs (AMD EPYC), summing to 1.8 min.", "BoltzTraP2, band interpolation and Boltzmann transport (40 atoms, 5 bands, 614 irreducible k-points): 20 s on 4 vCPUs (AMD EPYC).", "Together these used 30 vCPU-minutes."]}}